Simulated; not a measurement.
{"material": "amorphous W₇₀Si₂₀P₁₀", "nominal_atomic_percent": {"P": 10.0, "Si": 20.0, "W": 70.0}, "how_its_cells_were_made": "The learned potential PET-MAD-S 1.6 cooled 6 melts of about 100 atoms (starting temperature 2900 to 3000 K) at 31 to 34 K/ps, with its pressure corrected to DFT's, to 45% of their starting temperature, and then to 300 K in a few ps. VASP, in r²SCAN at one k-point, without spin, then relaxed each glass's atoms and volume at 0 K. So fast a quench leaves more disorder than a real glass has, and the composition may really crystallise or unmix.", "cell": "Number 1 of 6. One cell's values scatter about the glass's.", "atoms_in_the_cell": {"P": 10, "Si": 20, "W": 70}, "structure": {"method": "A learned potential's quench, relaxed in r²SCAN by VASP.", "cubic_cell_side_angstrom": 11.512, "positions_angstrom": {"P": [[6.73, 9.65, 2.88], [4.18, 4.44, 11.25], [7.16, 1.35, 11.06], [8.08, 0.85, 7.54], [8.72, 6.98, 2.12], [10.54, 5.26, 7.66], [10.41, 6.5, 4.87], [4.57, 7.13, 1.12], [11.0, 0.94, 8.38], [1.65, 2.17, 5.26]], "Si": [[7.34, 7.41, 6.97], [10.39, 3.21, 3.19], [2.26, 4.44, 6.06], [2.29, 7.0, 10.36], [10.93, 10.51, 4.65], [0.08, 7.77, 7.3], [6.69, 6.45, 4.81], [1.57, 10.53, 8.69], [2.41, 5.13, 1.2], [4.89, 1.44, 8.66], [7.0, 1.1, 4.22], [9.19, 10.75, 0.83], [0.99, 1.25, 0.5], [4.7, 3.78, 2.9], [6.95, 7.89, 9.6], [4.1, 10.38, 6.28], [3.12, 10.36, 10.78], [4.91, 1.33, 2.28], [3.56, 6.47, 6.78], [2.98, 9.38, 2.78]], "W": [[10.37, 8.55, 0.96], [11.31, 4.09, 5.62], [8.7, 5.11, 3.7], [1.05, 2.92, 7.94], [0.41, 3.62, 1.08], [11.23, 1.05, 6.04], [8.56, 5.3, 6.28], [3.39, 8.42, 5.09], [8.34, 3.42, 10.65], [2.5, 6.92, 2.76], [2.05, 4.07, 3.49], [9.38, 7.41, 8.36], [1.98, 4.23, 10.3], [3.05, 2.65, 1.22], [6.45, 5.55, 2.41], [4.14, 3.23, 7.12], [7.86, 2.86, 2.57], [4.61, 10.53, 8.74], [9.05, 9.34, 10.22], [0.82, 1.56, 3.04], [4.56, 8.23, 10.48], [2.15, 11.15, 4.36], [0.58, 8.6, 3.59], [9.52, 0.71, 3.43], [5.79, 0.75, 6.37], [4.94, 9.82, 1.15], [6.67, 10.5, 10.62], [4.84, 10.94, 3.85], [9.56, 4.69, 1.12], [3.94, 2.06, 4.63], [4.8, 0.87, 11.13], [2.76, 0.87, 7.13], [5.13, 8.31, 7.62], [4.23, 5.84, 9.15], [7.52, 9.92, 7.92], [6.64, 9.19, 5.3], [1.37, 6.68, 5.37], [8.6, 11.09, 5.65], [9.66, 3.0, 7.93], [5.17, 7.81, 3.32], [10.78, 4.99, 9.98], [1.45, 5.67, 8.12], [9.01, 6.69, 11.03], [10.47, 10.15, 7.84], [1.7, 8.89, 0.66], [9.01, 2.64, 5.34], [0.03, 5.67, 2.95], [0.07, 8.26, 9.83], [5.94, 3.16, 0.75], [7.16, 8.24, 0.77], [7.15, 0.33, 1.81], [0.07, 10.74, 2.03], [5.77, 5.34, 6.98], [0.46, 6.48, 0.46], [4.22, 5.5, 4.6], [9.48, 8.48, 5.85], [7.7, 5.37, 8.99], [11.19, 2.4, 10.24], [6.33, 3.5, 4.92], [2.86, 0.02, 1.57], [6.18, 5.85, 11.22], [5.66, 3.59, 9.53], [1.14, 9.75, 6.27], [2.41, 1.2, 9.86], [9.98, 1.63, 0.99], [7.01, 3.0, 7.48], [9.06, 9.46, 3.19], [2.5, 8.26, 8.15], [11.45, 10.89, 10.7], [9.04, 0.51, 9.78]]}}, "density": {"method": "The volume that VASP's r²SCAN gave after the learned potential's quench.", "known_error": "Against 31 measured amorphous metals it was 3% high on average, and its root-mean-square error in a change was 9%.", "g_per_cm3": 15.0}, "resistivity": {"method": "Calculated by the Kubo–Greenwood formula, in r²SCAN without spin, by our plane-wave PAW DFT code, at 500 eV on a shifted 3×3×3 mesh. The formula's delta function is broadened to a half-width of 0.1 eV at 1/e of its height. The conductivity is averaged over the axes. The structure is VASP's relaxed one, with no thermal motion, so the temperature enters only by the Fermi function. Spin–orbit coupling, localisation beyond the cell, and a real sample's impurities, voids and surfaces are left out.", "known_error": "It narrowly missed our bar on 93 measured amorphous metals with under 40% of Mn, Fe and Co. It was about 10% low on average, and the root-mean-square error of the logarithm was 26% (32% among films), against 53% for one constant. By a split made afterwards, the 71 that are based on transition metals give 21% against 28%, with 83% of clearly different pairs in the right order, where our bar is 85%. All ten that measure over 300 µΩ cm came out at 0.4 to 0.7 of that. Only one of the 93 held nitrogen, and none was a boride or phosphide of an early transition metal.", "at_300_k_microohm_cm": 170.0, "at_other_broadenings_microohm_cm": {"0.05 eV": 166.0, "0.2 eV": 173.0, "0.4 eV": 169.0}, "notes_on_the_results": {"cautions": ["Among the checked alloys that were calculated at 100 to 200 µΩ cm, one constant did as well as this method (22%), so a small difference from another such alloy may not be real."]}}, "density_of_states": {"method": "Our sums over the same levels, in r²SCAN without spin, by our plane-wave PAW DFT code, each broadened by exp(−x²/s²) with s = 0.15 eV, and counting both spins.", "known_error": "It wasn't checked against measurements. A measured Sommerfeld coefficient is larger than the bare one, by the electrons' coupling to vibrations and spins.", "at_the_fermi_level_per_ev_and_atom": 0.55}, "run_times": ["r²SCAN ground state and Kubo–Greenwood sums in our DFT code (100 atoms): 206 s on 16 vCPUs (AMD EPYC)."]}